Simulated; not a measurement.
{"formula": "Sc6Se2S", "space_group": "P2_1/c", "property": "orbital make-up of the electronic states", "method": {"name": "r²SCAN, with Löwdin's projections of the states", "program": "our DFT code", "known_error": "In our tests on 61 crystals, our DFT code and VASP agreed within 0.05 eV on a centre and 1 point on a share nine times in ten, but another choice of orbitals often changes a share by 10 to 60% of itself, and typically moves a centre by 0.1 eV, or by 0.3 for an early metal's d and 0.7 for a metal's p."}, "notes": ["Our DFT code projects the states on free atoms' orbitals, made orthogonal by Löwdin's method, and our own script averages over energy, so counts and shares are approximate.", "A shell's centre is the mean energy of the middle 80% of its filled states, over all its element's atoms, and its marks are the means around their 10% and 90% points. Its count includes its share of the bonds, so a formally empty shell has one too.", "Energies are from the Fermi level, and states are counted down to −17 eV. A shell may have gaps between its marks, so its centre is a mean and needn't be a level. Weight in a distant band can pull a mark far out, and the centre too.", "Densities of states are of both spins, and are converged to about 5%, except beside narrow peaks and in dips. Those at the Fermi level are averaged over about 0.1 eV, so beside a steep edge they take in its tail.", "The rest of the states lies in shells that aren't named, such as most elements' outer s, or in no orbital, as between the atoms. Most metals' empty p shells aren't projected on, so their neighbours' counts and shares take in part of that weight.", "The d shell of Sc is wide enough to take in part of the neighbours' states, so its weight in the filled states and at the Fermi level can be too high.", "These states are calculated without spin–orbit coupling, which would split Se 4p."], "values": {"filled_shells": {"Sc 3d": {"electrons_per_atom": 2.0, "centre_eV": -1.64, "lower_mark_eV": -6.6, "upper_mark_eV": -0.2}, "Se 4p": {"electrons_per_atom": 4.7, "centre_eV": -5.17, "lower_mark_eV": -6.3, "upper_mark_eV": -4.1}, "S 3p": {"electrons_per_atom": 4.7, "centre_eV": -5.41, "lower_mark_eV": -6.4, "upper_mark_eV": -4.0}}, "states_at_the_fermi_level_per_eV_per_atom": 0.69, "mean_states_per_eV_per_atom_in_ranges_from_the_fermi_level": {"−1.5 to 0 eV": 0.79, "−0.3 to 0 eV": 0.87, "0 to 0.3 eV": 0.63, "0 to 1.5 eV": 0.83}, "shares_at_the_fermi_level_percent": {"Sc 3d": 88, "Se 4p": 1, "S 3p": 1, "the rest": 10}, "states_at_the_fermi_level_per_eV_per_atom_of_its_element": {"Sc 3d": 0.91, "Se 4p": 0.042, "S 3p": 0.053}}, "structure": {"cell": {"a": 6.146, "b": 6.764, "c": 10.569, "beta": 121.1}, "sites": [["Sc", "4e", 0.0812, 0.0343, 0.258], ["Sc", "4e", 0.2122, 0.6656, 0.062], ["Sc", "4e", 0.4, 0.1978, 0.0529], ["Se", "4e", 0.3449, 0.1292, 0.7769], ["S", "2a", 0, 0, 0]], "relaxed_in": "r²SCAN", "starting_structure": "a calculated one from the Alexandria database"}, "ground_state": {"method": "r²SCAN", "program": "our DFT code", "energy_above_hull_meV_per_atom": 64, "magnetic_order": "none"}, "notes_on_the_results": {"notes": ["Within 1.5 eV of the Fermi level the density of states, per eV and atom and averaged over about 0.1 eV, is highest (1.20) at the upper end of that range. Within 1.5 eV of the Fermi level it is lowest (0.16) at −1.30 eV."]}, "run_times": {"this_property": ["Our DFT code, r²SCAN single point with density of states (18 atoms, 144 k-points, 880-point k-mesh for the density of states): 86 s on 16 vCPUs (AMD EPYC)."]}}